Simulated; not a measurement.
{"formula": "C5H8IN3", "space_group": "P2_1/c", "property": "effective masses", "method": {"name": "r²SCAN+rVV10 without spin–orbit coupling or phonons, as the bare bands' conductivity masses, averaged over each edge's carriers at 300 K", "program": "The DFT code and BoltzTraP2 26.3.1"}, "notes": ["A carrier's mass is the harmonic mean over directions.", "The distance to the next band is the least at one k-point, among the states within 0.1 eV of the edge.", "Spin–orbit coupling on its heavy atoms can change the masses markedly.", "Coordinates of k are in the reciprocal axes of the conventional cell.", "The remaining notes are on the crystal's structure and ground state.", "In a crystal of molecules, the gap in r²SCAN+rVV10 was typically 35 to 45% narrower than by G₀W₀ in our tests.", "With spin–orbit coupling a gap in r²SCAN+rVV10 is usually too narrow, so it needn't be nearer the real one than the gap without."], "caution": "Some of these results are doubtful; see the notes after them.", "values": {"electron_mass_mₑ": 4.7, "electron_masses_by_direction_mₑ": {"at 10° from a": 2.5, "at 10° from the normal to the ab plane": 5.3, "along b": 24}, "electron_density_of_states_mass_mₑ": 4.9, "effective_density_of_conduction_states_at_300_K_per_cm3": 2.7e+20, "conduction_bottom_at": "Γ", "distance_to_the_next_conduction_band_eV": 0.0, "hole_mass_mₑ": 6.8, "hole_masses_by_direction_mₑ": {"at 4° from the normal to the bc plane": 4.8, "along b": 5.0, "at 4° from c": 31}, "hole_density_of_states_mass_mₑ": 8.6, "effective_density_of_valence_states_at_300_K_per_cm3": 6.3e+20, "valence_top_at": "Γ", "distance_to_the_next_valence_band_eV": 0.0}, "structure": {"cell": {"a": 6.882, "b": 13.16, "c": 10.755, "beta": 129.46}, "sites": [["C", "4e", 0.0536, 0.1154, 0.3094], ["C", "4e", 0.0729, 0.5975, 0.1325], ["C", "4e", 0.1023, 0.2461, 0.5195], ["C", "4e", 0.1719, 0.648, 0.96], ["C", "4e", 0.2205, 0.2365, 0.9517], ["H", "4e", 0.037, 0.0619, 0.2262], ["H", "4e", 0.0339, 0.6247, 0.8345], ["H", "4e", 0.1297, 0.206, 0.1111], ["H", "4e", 0.2, 0.5345, 0.1681], ["H", "4e", 0.2602, 0.7189, 0.9674], ["H", "4e", 0.3136, 0.5892, 0.0298], ["H", "4e", 0.3522, 0.0949, 0.0515], ["H", "4e", 0.4329, 0.1379, 0.9359], ["N", "4e", 0.0432, 0.6649, 0.0266], ["N", "4e", 0.1968, 0.1971, 0.3484], ["N", "4e", 0.358, 0.1523, 0.9908], ["I", "4e", 0.3651, 0.5794, 0.697]], "relaxed_in": "r²SCAN+rVV10", "starting_structure": "a measured one from the Crystallography Open Database"}, "ground_state": {"method": "r²SCAN+rVV10", "program": "dft", "energy_above_hull_meV_per_atom": 190, "magnetic_order": "none"}, "notes_on_the_results": {"notes": ["With spin–orbit coupling the valence top is at a point near k = (0.12, 0, −0.38), so the holes' masses may differ from these."], "on_the_method": {"known_error": "We have no test on crystals of molecules or on bands as narrow as its electrons' and holes', whose masses depend strongly on the functional, and whose real carriers often hop as small polarons."}}, "run_times": {"this_property": ["r²SCAN+rVV10 single point with band energies, 7 runs (68 atoms, 18 k-points): from 8 s (bands at 1 k-point) to 57 s (bands at 320 k-points) on 16 vCPUs, summing to 3.9 min.", "BoltzTraP2, band interpolation and Boltzmann transport (68 atoms, 12 bands, 419 irreducible k-points): 10 s on 4 vCPUs (Intel Xeon).", "Together these used 63 vCPU-minutes."]}}